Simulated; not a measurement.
{"material": "amorphous Ta₈₀Ti₂₀ oxide", "nominal_atomic_percent": {"O": 70.59, "Ta": 23.53, "Ti": 5.88}, "how_its_cells_were_made": "The learned potential PET-MAD-S 1.6 cooled 6 melts of about 102 atoms (starting temperature 4100 to 4500 K) at 91 to 99 K/ps, with its pressure corrected to DFT's, to 45% of their starting temperature, and then to 300 K in a few ps. VASP, in r²SCAN+rVV10 without spin, then relaxed each glass's atoms and volume at 0 K. Springs kept the hot anions from pairing. So fast a quench leaves more disorder than a real glass has, and the composition may really crystallise or unmix.", "cells": 6, "density": {"method": "The volume that VASP's r²SCAN+rVV10 gave after the learned potential's quench.", "known_error": "It was 4% from the measured density (root mean square) in 45 oxide glasses and dense films.", "g_per_cm3": 6.83}, "thermal_conductivity": {"method": "Calculated by the harmonic theory of Allen and Feldman, in r²SCAN+rVV10 without spin, by our plane-wave PAW DFT code. That relaxed each cell's atoms again at its volume, to 0.003 eV/Å, and found its force constants by perturbation theory, at 500 eV and Γ. They were interpolated to 4×4×4 wavevectors, with the long-ranged forces of the Born charges. A mode's diffusivity sums its couplings to the others by the heat flux, and we gave that sum's delta function a Gaussian's standard deviation of 1.1 meV, which is four spacings of the lower half of the modes. The modes have Bose–Einstein statistics, and the structure is frozen at every temperature. Anharmonicity, the long free paths of sound waves, any electrons' heat and a film's interfaces are left out.", "known_error": "It usually reads low, and it failed its check on films. For about 55 bulk oxide glasses at room temperature, it gave a median 0.8 of the measured value, and 0.65 to 1.1 for eight in ten. About a quarter of those were measured as diffusivities, which we multiplied by our own heat capacities. For 19 oxide and nitride films the median was 0.8 too, but that range was 0.5 to 1.6, and it predicted the changes between one laboratory's films no better than assuming none. In–Zn and In–Ga–Zn oxides read 0.45 to 0.75, and no oxide of Hf or Zr could be checked. Other temperatures are nearly unchecked, and the cold values can be much lower still, as Si₃N₄'s was at 100 K.", "numerical_tests": "In tests on three to fourteen oxide cells each, other k-points, a higher cutoff or HSE06 moved the value at 300 K by under 2%. Twice the atoms moved Al₂O₃'s by 2%, and SiO₂'s by −1 ± 8%. VASP's force constants, with our own sum, agreed within 3% in two cells.", "cautions": ["Some of these results are doubtful; see the notes after them."], "at_300_k_w_per_m_k": 0.687, "its_standard_error_over_the_cells": 0.02, "by_cell_at_300_k_w_per_m_k": {"1": 0.669, "2": 0.627, "3": 0.703, "4": 0.665, "5": 0.71, "6": 0.751}, "thermal_diffusivity_at_300_k_mm2_per_s": 0.311, "by_temperature_w_per_m_k": {"100 K": 0.352, "150 K": 0.478, "200 K": 0.569, "250 K": 0.637, "300 K": 0.687, "400 K": 0.755, "500 K": 0.795, "600 K": 0.82}, "notes_on_the_results": {"cautions": ["In cell 6, some interpolated modes away from Γ are imaginary, and are left out."]}}, "minimum_thermal_conductivity": {"method": "Cahill and Pohl's formula, for comparison, with the speeds of sound from Voigt's averages of VASP's r²SCAN+rVV10 elastic constants. For those a learned potential proposed how the ions follow a strain.", "known_error": "For about 75 oxides and nitrides, the value at 300 K was a median 1.0 times the measured one, and 0.7 to 1.6 for eight in ten. Such cells' Young's moduli average about a fifth under the measured ones, so the speeds are probably a tenth low.", "longitudinal_and_transverse_speeds_km_per_s": [4.21, 2.37], "at_300_k_w_per_m_k": 0.8, "at_high_temperature_w_per_m_k": 0.87}, "thermodynamics": {"method": "Our harmonic sums over the same r²SCAN+rVV10 modes of our DFT code, at constant volume.", "known_error": "They weren't checked against measurements. They leave out anharmonicity, expansion, the glass transition and the configurational entropy.", "heat_capacity_j_per_g_k": {"100 K": 0.137, "150 K": 0.203, "200 K": 0.254, "250 K": 0.294, "300 K": 0.323, "400 K": 0.363, "500 K": 0.386, "600 K": 0.4}, "vibrational_entropy_at_300_k_j_per_k_and_mole_of_atoms": 19.8, "zero_point_energy_mev_per_atom": 72.4}, "vibrations": {"method": "Our sums over the same harmonic r²SCAN+rVV10 modes and Allen–Feldman diffusivities of our DFT code, with the cells pooled. A participation ratio is 1 where all atoms share a mode's energy equally.", "known_error": "They weren't checked against measurements. In four cells of various glasses, VASP's wavenumbers agreed within about 5 cm⁻¹ (root mean square). So small a cell describes the lowest band poorly, and overstates a localised mode's participation ratio.", "columns": ["per cent of the modes", "their mean diffusivity in mm²/s", "per cent of the conductivity at 300 K", "their mean participation ratio at Γ", "per cent of the infrared intensity at Γ, by the Born charges of every cell"], "by_wavenumber_per_cm": {"0 to 100": [10.4, 0.514, 23.2, 0.25, 0.6], "100 to 200": [17.2, 0.335, 24.1, 0.36, 4.5], "200 to 300": [16.1, 0.304, 19.0, 0.4, 11.5], "300 to 400": [13.8, 0.269, 13.0, 0.36, 13.5], "400 to 500": [12.5, 0.208, 7.9, 0.28, 13.4], "500 to 600": [8.3, 0.189, 4.0, 0.19, 17.2], "600 to 700": [9.0, 0.231, 4.3, 0.21, 25.7], "700 to 800": [4.0, 0.203, 1.4, 0.19, 7.8], "800 to 900": [3.7, 0.413, 2.0, 0.24, 3.4], "900 to 1000": [4.5, 0.261, 1.2, 0.16, 2.4], "1000 to 1100": [0.4, 0.046, 0.0, 0.08, 0.1]}}, "dielectric_response": {"method": "Perturbation theory in r²SCAN+rVV10 by our DFT code, on a shifted 2×2×2 mesh, with the ions' part from the harmonic modes at Γ. One soft mode can dominate that part in a cell, so these are medians over every cell.", "known_error": "These weren't themselves checked against measurements. In 356 oxide cells both constants were a median 2% above those of a method in VASP, whose static constant erred by about 25% against measured oxides. That one was 1.6 to 1.8 times too high for five of nine films with much La or Zr, and only 0.4 to 0.6 of the four highest measured constants, those of Nb₂O₅, SrTa₂O₆, LaLuO₃ and a bismuth borate.", "electronic_dielectric_constant": 4.47, "static_dielectric_constant": 20.2, "mean_born_charges_e": {"O": -2.54, "Ta": 6.33, "Ti": 5.12}}, "run_times": ["r²SCAN+rVV10 relaxation, perturbation theory with a field and Allen–Feldman sums in our DFT code, 6 runs (102 atoms): 563 to 710 s each on 16 vCPUs (AMD EPYC)."]}